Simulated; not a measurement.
{"material": "amorphous Ta₀.₇Lu₀.₃O₂.₂ on 4H-SiC", "family": "amorphous insulators on GaN and silicon carbide", "design": {"channel": "4H-SiC", "host": "Ta", "guest": "Lu", "share": 0.3, "nitrogen": 0}, "what": "one periodic stack of amorphous Ta₀.₇Lu₀.₃O₂.₂ and 4H-SiC(0001), with two interfaces", "formula": "Lu9Ta21C120H24O78Si120", "method": "Quenched from the melt with the learned potential PET-MAD, and partly relaxed in r²SCAN with the channel's inner planes held. The barriers use this stack's line-up, HSE06 edges for the channel, and dielectric-dependent PBE0 edges for the vibrating glass. The channel is two mirrored halves, whose backs are capped with hydrogen and face each other across a gap.", "check_against_measurements": {"summary": "Barriers for holes were compared with 18 photoemission values from three groups, mostly of simple oxides on GaN. A change of insulator within one group's values was 0.63 eV off, against 1.03 eV for predicting no change, but among the metal oxides alone it was hardly better than predicting no change. Barriers for electrons failed the same check (1.6 eV off, no better than no change), and oxynitrides, the interface's own dipole and the other properties are unchecked.", "properties": {"barrier for holes": {"bar": "missed, with an error in a change of 0.63 eV, where 0.5 was allowed and predicting no change gives 1.03", "least_change_taken_as_resolved": "0.65 eV"}}, "failed": {"barrier for electrons": "an error in a change of 1.63 eV, against a bar of 0.50 and 1.60 for predicting no change"}}, "known_limit": "Against 12 measured cases on GaN and SiC, ten of this method's conduction edges were within about 0.8 eV, as often high as low. MgO's was about 3 eV too low, and that of an oxide of Al and Ti 1.5 eV too high. So a change in the barrier for electrons between insulators was no better than predicting none.", "caveats": ["By our own rule, a cell is partly crystallised if its cations' strongest Bragg peak is over half a perfect crystal's. Glassy ones have 0.15 to 0.4 of it, and some lie between.", "The hybrid's gaps of these glasses can miss those of real films by about 2 eV either way. Silica's is 9.9 eV against a measured 8.9 (Afanas'ev and Stesmans, 2000), and MgO's barriers on GaN are 2.3 eV for holes and 0.1 for electrons, against a measured 1.2 and 2.8 (Supardan and colleagues, 2019)."], "quench_ps": 14.1, "partly_crystallised": false, "strongest_bragg_peak_of_the_cations": 0.328, "barriers_ev": {"electrons": -0.286, "holes": 2.808}, "r2scan_gap_at_one_k_point_ev": 1.952, "largest_force_left_ev_angstrom": 0.085, "structure_from_learned_potential": {"lattice_angstrom": [[9.228, 5.328, 0.0], [-9.228, 5.328, 0.0], [0.0, 0.0, 45.929]], "sites_fractional": [["Si", 0.9989, 0.5011, 0.5981], ["Si", 0.1644, 0.8491, 0.6003], ["Si", 0.9938, 0.0007, 0.5959], ["Si", 0.165, 0.3374, 0.5947], ["Si", 0.3321, 0.6708, 0.5963], ["Si", 0.3319, 0.1729, 0.5966], ["Si", 0.4969, 0.5034, 0.5949], ["Si", 0.664, 0.8397, 0.596], ["Si", 0.4964, 0.0008, 0.5971], ["Si", 0.6638, 0.3341, 0.5991], ["Si", 0.8256, 0.6682, 0.5978], ["Si", 0.835, 0.1717, 0.5957], ["C", 0.1641, 0.6746, 0.5857], ["C", 0.3326, 0.0056, 0.5837], ["C", 0.1633, 0.1675, 0.5826], ["C", 0.3316, 0.5042, 0.5821], ["C", 0.4975, 0.8366, 0.5823], ["C", 0.4996, 0.3366, 0.5832], ["C", 0.6638, 0.6716, 0.5825], ["C", 0.8308, 0.003, 0.5822], ["C", 0.6645, 0.1683, 0.5838], ["C", 0.831, 0.5021, 0.5849], ["C", 0.9947, 0.8338, 0.5838], ["C", 0.9989, 0.3379, 0.5817], ["Si", 0.1658, 0.6686, 0.5431], ["Si", 0.333, 0.0006, 0.5424], ["Si", 0.166, 0.1664, 0.5417], ["Si", 0.3331, 0.501, 0.5414], ["Si", 0.4997, 0.834, 0.5417], ["Si", 0.5002, 0.3334, 0.5421], ["Si", 0.6665, 0.6678, 0.5417], ["Si", 0.8329, 0.0003, 0.5415], ["Si", 0.666, 0.167, 0.5424], ["Si", 0.8329, 0.5002, 0.5429], ["Si", 0.9992, 0.8328, 0.5424], ["Si", 0.9996, 0.3343, 0.5414], ["C", 0.1667, 0.5, 0.5283], ["C", 0.3333, 0.8333, 0.5283], ["C", 0.1667, 1.0, 0.5283], ["C", 0.3333, 0.3333, 0.5283], ["C", 0.5, 0.6667, 0.5283], ["C", 0.5, 0.1667, 0.5283], ["C", 0.6667, 0.5, 0.5283], ["C", 0.8333, 0.8333, 0.5283], ["C", 0.6667, 1.0, 0.5283], ["C", 0.8333, 0.3333, 0.5283], ["C", 0.0, 0.6667, 0.5283], ["C", 0.0, 0.1667, 0.5283], ["Si", 0.1667, 0.5, 0.487], ["Si", 0.3333, 0.8333, 0.487], ["Si", 0.1667, 1.0, 0.487], ["Si", 0.3333, 0.3333, 0.487], ["Si", 0.5, 0.6667, 0.487], ["Si", 0.5, 0.1667, 0.487], ["Si", 0.6667, 0.5, 0.487], ["Si", 0.8333, 0.8333, 0.487], ["Si", 0.6667, 1.0, 0.487], ["Si", 0.8333, 0.3333, 0.487], ["Si", 0.0, 0.6667, 0.487], ["Si", 0.0, 0.1667, 0.487], ["C", 0.1667, 0.6667, 0.4733], ["C", 0.3333, 0.0, 0.4733], ["C", 0.1667, 0.1667, 0.4733], ["C", 0.3333, 0.5, 0.4733], ["C", 0.5, 0.8333, 0.4733], ["C", 0.5, 0.3333, 0.4733], ["C", 0.6667, 0.6667, 0.4733], ["C", 0.8333, 0.0, 0.4733], ["C", 0.6667, 0.1667, 0.4733], ["C", 0.8333, 0.5, 0.4733], ["C", 0.0, 0.8333, 0.4733], ["C", 0.0, 0.3333, 0.4733], ["Si", 0.1667, 0.6667, 0.4322], ["Si", 0.3333, 0.0, 0.4322], ["Si", 0.1667, 0.1667, 0.4322], ["Si", 0.3333, 0.5, 0.4322], ["Si", 0.5, 0.8333, 0.4322], ["Si", 0.5, 0.3333, 0.4322], ["Si", 0.6667, 0.6667, 0.4322], ["Si", 0.8333, 0.0, 0.4322], ["Si", 0.6667, 0.1667, 0.4322], ["Si", 0.8333, 0.5, 0.4322], ["Si", 0.0, 0.8333, 0.4322], ["Si", 0.0, 0.3333, 0.4322], ["C", 1.0, 0.5, 0.4186], ["C", 0.1667, 0.8333, 0.4186], ["C", 0.0, 0.0, 0.4186], ["C", 0.1667, 0.3333, 0.4186], ["C", 0.3333, 0.6667, 0.4186], ["C", 0.3333, 0.1667, 0.4186], ["C", 0.5, 0.5, 0.4186], ["C", 0.6667, 0.8333, 0.4186], ["C", 0.5, 1.0, 0.4186], ["C", 0.6667, 0.3333, 0.4186], ["C", 0.8333, 0.6667, 0.4186], ["C", 0.8333, 0.1667, 0.4186], ["Si", 1.0, 0.5, 0.3774], ["Si", 0.1667, 0.8333, 0.3774], ["Si", 0.0, 0.0, 0.3774], ["Si", 0.1667, 0.3333, 0.3774], ["Si", 0.3333, 0.6667, 0.3774], ["Si", 0.3333, 0.1667, 0.3774], ["Si", 0.5, 0.5, 0.3774], ["Si", 0.6667, 0.8333, 0.3774], ["Si", 0.5, 1.0, 0.3774], ["Si", 0.6667, 0.3333, 0.3774], ["Si", 0.8333, 0.6667, 0.3774], ["Si", 0.8333, 0.1667, 0.3774], ["C", 0.1667, 0.6667, 0.3637], ["C", 0.3333, 0.0, 0.3637], ["C", 0.1667, 0.1667, 0.3637], ["C", 0.3333, 0.5, 0.3637], ["C", 0.5, 0.8333, 0.3637], ["C", 0.5, 0.3333, 0.3637], ["C", 0.6667, 0.6667, 0.3637], ["C", 0.8333, 0.0, 0.3637], ["C", 0.6667, 0.1667, 0.3637], ["C", 0.8333, 0.5, 0.3637], ["C", 0.0, 0.8333, 0.3637], ["C", 0.0, 0.3333, 0.3637], ["H", 0.1667, 0.6667, 0.3404], ["H", 0.3333, 0.0, 0.3404], ["H", 0.1667, 0.1667, 0.3404], ["H", 0.3333, 0.5, 0.3404], ["H", 0.5, 0.8333, 0.3404], ["H", 0.5, 0.3333, 0.3404], ["H", 0.6667, 0.6667, 0.3404], ["H", 0.8333, 0.0, 0.3404], ["H", 0.6667, 0.1667, 0.3404], ["H", 0.8333, 0.5, 0.3404], ["H", 0.0, 0.8333, 0.3404], ["H", 0.0, 0.3333, 0.3404], ["Si", 0.0008, 0.5018, 0.9989], ["Si", 0.1663, 0.8374, 0.9992], ["Si", 0.9984, 0.9974, 0.0018], ["Si", 0.1659, 0.3306, 0.0003], ["Si", 0.3342, 0.6682, 0.9998], ["Si", 0.336, 0.1663, 0.0017], ["Si", 0.4969, 0.4949, 0.9995], ["Si", 0.664, 0.8342, 0.9998], ["Si", 0.4973, 0.9943, 0.0018], ["Si", 0.6681, 0.3309, 0.9985], ["Si", 0.8337, 0.665, 0.9986], ["Si", 0.8356, 0.1665, 0.0005], ["C", 0.1676, 0.6695, 0.0126], ["C", 0.3331, 0.9995, 0.0145], ["C", 0.1674, 0.1658, 0.0142], ["C", 0.3316, 0.4987, 0.0129], ["C", 0.4991, 0.8304, 0.0151], ["C", 0.5025, 0.3331, 0.0138], ["C", 0.6647, 0.6651, 0.0119], ["C", 0.8319, 0.9989, 0.0141], ["C", 0.6667, 0.1639, 0.0132], ["C", 0.8328, 0.4989, 0.0132], ["C", 0.9987, 0.8313, 0.0141], ["C", 0.0016, 0.3341, 0.0135], ["Si", 0.1667, 0.6674, 0.0542], ["Si", 0.333, 0.9996, 0.0552], ["Si", 0.1668, 0.1667, 0.0552], ["Si", 0.3329, 0.4998, 0.0545], ["Si", 0.4999, 0.8327, 0.0553], ["Si", 0.5011, 0.3337, 0.0548], ["Si", 0.6663, 0.6662, 0.054], ["Si", 0.8325, 0.9996, 0.055], ["Si", 0.667, 0.1666, 0.0546], ["Si", 0.8331, 0.4999, 0.0542], ["Si", 0.9998, 0.8324, 0.0548], ["Si", 0.0004, 0.3337, 0.0547], ["C", 0.1667, 0.5, 0.0684], ["C", 0.3333, 0.8333, 0.0684], ["C", 0.1667, 1.0, 0.0684], ["C", 0.3333, 0.3333, 0.0684], ["C", 0.5, 0.6667, 0.0684], ["C", 0.5, 0.1667, 0.0684], ["C", 0.6667, 0.5, 0.0684], ["C", 0.8333, 0.8333, 0.0684], ["C", 0.6667, 1.0, 0.0684], ["C", 0.8333, 0.3333, 0.0684], ["C", 0.0, 0.6667, 0.0684], ["C", 0.0, 0.1667, 0.0684], ["Si", 0.1667, 0.5, 0.1096], ["Si", 0.3333, 0.8333, 0.1096], ["Si", 0.1667, 1.0, 0.1096], ["Si", 0.3333, 0.3333, 0.1096], ["Si", 0.5, 0.6667, 0.1096], ["Si", 0.5, 0.1667, 0.1096], ["Si", 0.6667, 0.5, 0.1096], ["Si", 0.8333, 0.8333, 0.1096], ["Si", 0.6667, 1.0, 0.1096], ["Si", 0.8333, 0.3333, 0.1096], ["Si", 0.0, 0.6667, 0.1096], ["Si", 0.0, 0.1667, 0.1096], ["C", 0.1667, 0.6667, 0.1234], ["C", 0.3333, 0.0, 0.1234], ["C", 0.1667, 0.1667, 0.1234], ["C", 0.3333, 0.5, 0.1234], ["C", 0.5, 0.8333, 0.1234], ["C", 0.5, 0.3333, 0.1234], ["C", 0.6667, 0.6667, 0.1234], ["C", 0.8333, 0.0, 0.1234], ["C", 0.6667, 0.1667, 0.1234], ["C", 0.8333, 0.5, 0.1234], ["C", 0.0, 0.8333, 0.1234], ["C", 0.0, 0.3333, 0.1234], ["Si", 0.1667, 0.6667, 0.1645], ["Si", 0.3333, 0.0, 0.1645], ["Si", 0.1667, 0.1667, 0.1645], ["Si", 0.3333, 0.5, 0.1645], ["Si", 0.5, 0.8333, 0.1645], ["Si", 0.5, 0.3333, 0.1645], ["Si", 0.6667, 0.6667, 0.1645], ["Si", 0.8333, 0.0, 0.1645], ["Si", 0.6667, 0.1667, 0.1645], ["Si", 0.8333, 0.5, 0.1645], ["Si", 0.0, 0.8333, 0.1645], ["Si", 0.0, 0.3333, 0.1645], ["C", 1.0, 0.5, 0.1781], ["C", 0.1667, 0.8333, 0.1781], ["C", 0.0, 0.0, 0.1781], ["C", 0.1667, 0.3333, 0.1781], ["C", 0.3333, 0.6667, 0.1781], ["C", 0.3333, 0.1667, 0.1781], ["C", 0.5, 0.5, 0.1781], ["C", 0.6667, 0.8333, 0.1781], ["C", 0.5, 1.0, 0.1781], ["C", 0.6667, 0.3333, 0.1781], ["C", 0.8333, 0.6667, 0.1781], ["C", 0.8333, 0.1667, 0.1781], ["Si", 1.0, 0.5, 0.2193], ["Si", 0.1667, 0.8333, 0.2193], ["Si", 0.0, 0.0, 0.2193], ["Si", 0.1667, 0.3333, 0.2193], ["Si", 0.3333, 0.6667, 0.2193], ["Si", 0.3333, 0.1667, 0.2193], ["Si", 0.5, 0.5, 0.2193], ["Si", 0.6667, 0.8333, 0.2193], ["Si", 0.5, 1.0, 0.2193], ["Si", 0.6667, 0.3333, 0.2193], ["Si", 0.8333, 0.6667, 0.2193], ["Si", 0.8333, 0.1667, 0.2193], ["C", 0.1667, 0.6667, 0.233], ["C", 0.3333, 0.0, 0.233], ["C", 0.1667, 0.1667, 0.233], ["C", 0.3333, 0.5, 0.233], ["C", 0.5, 0.8333, 0.233], ["C", 0.5, 0.3333, 0.233], ["C", 0.6667, 0.6667, 0.233], ["C", 0.8333, 0.0, 0.233], ["C", 0.6667, 0.1667, 0.233], ["C", 0.8333, 0.5, 0.233], ["C", 0.0, 0.8333, 0.233], ["C", 0.0, 0.3333, 0.233], ["H", 0.1667, 0.6667, 0.2563], ["H", 0.3333, 0.0, 0.2563], ["H", 0.1667, 0.1667, 0.2563], ["H", 0.3333, 0.5, 0.2563], ["H", 0.5, 0.8333, 0.2563], ["H", 0.5, 0.3333, 0.2563], ["H", 0.6667, 0.6667, 0.2563], ["H", 0.8333, 0.0, 0.2563], ["H", 0.6667, 0.1667, 0.2563], ["H", 0.8333, 0.5, 0.2563], ["H", 0.0, 0.8333, 0.2563], ["H", 0.0, 0.3333, 0.2563], ["O", 0.3262, 0.4557, 0.7246], ["Ta", 0.5324, 0.2849, 0.8732], ["Ta", 0.768, 0.843, 0.885], ["O", 0.6728, 0.3203, 0.9635], ["O", 0.1497, 0.2303, 0.8346], ["O", 0.6638, 0.8568, 0.6319], ["O", 0.6576, 0.7904, 0.778], ["O", 0.3927, 0.6584, 0.8044], ["Ta", 0.4369, 0.5365, 0.767], ["O", 0.5786, 0.0144, 0.7572], ["O", 0.8352, 0.9208, 0.7063], ["O", 0.0007, 0.4987, 0.964], ["O", 0.6574, 0.3254, 0.6343], ["O", 0.2364, 0.5796, 0.8563], ["Ta", 0.528, 0.855, 0.7818], ["Ta", 0.332, 0.3184, 0.9378], ["O", 0.0899, 0.6021, 0.7952], ["Ta", 0.6362, 0.5882, 0.661], ["O", 0.4078, 0.6971, 0.75], ["O", 0.2753, 0.3793, 0.7803], ["O", 0.852, 0.1785, 0.6311], ["Ta", 0.6685, 0.5889, 0.8311], ["O", 0.2999, 0.9327, 0.738], ["O", 0.5534, 0.4862, 0.7455], ["Ta", 0.2383, 0.6792, 0.8204], ["O", 0.8666, 0.9627, 0.9184], ["O", 0.6497, 0.8475, 0.9643], ["O", 0.0057, 0.5454, 0.8998], ["O", 0.6192, 0.9969, 0.6797], ["O", 0.1684, 0.8615, 0.9637], ["Lu", 0.2777, 0.1941, 0.7994], ["O", 0.3299, 0.8588, 0.796], ["Ta", 0.2658, 0.6117, 0.7152], ["O", 0.9266, 0.3271, 0.8462], ["O", 0.3084, 0.8538, 0.8509], ["O", 0.9403, 0.7836, 0.7487], ["O", 0.1266, 0.6291, 0.7336], ["Lu", 0.1322, 0.7862, 0.766], ["O", 0.9856, 0.9993, 0.6319], ["O", 0.732, 0.3743, 0.8923], ["O", 0.8567, 0.176, 0.9645], ["O", 0.8433, 0.6745, 0.9634], ["Ta", 0.4876, 0.8264, 0.6584], ["Lu", 0.9833, 0.8335, 0.9358], ["O", 0.1575, 0.1458, 0.9225], ["Ta", 0.4559, 0.0985, 0.7486], ["O", 0.5459, 0.4183, 0.6838], ["Ta", 0.9873, 0.1491, 0.9365], ["Ta", 0.9185, 0.8104, 0.7087], ["O", 0.8574, 0.7403, 0.891], ["O", 0.5355, 0.505, 0.8026], ["O", 0.8589, 0.2618, 0.6815], ["O", 0.9037, 0.0888, 0.7995], ["Ta", 0.1595, 0.065, 0.6578], ["O", 0.3514, 0.6844, 0.6317], ["Ta", 0.8902, 0.4636, 0.863], ["Lu", 0.8987, 0.8933, 0.7846], ["O", 0.3378, 0.4379, 0.9096], ["Ta", 0.9603, 0.1699, 0.8351], ["O", 0.8395, 0.7323, 0.8165], ["Lu", 0.8253, 0.0229, 0.6653], ["Lu", 0.6442, 0.2093, 0.672], ["O", 0.3512, 0.2083, 0.751], ["Ta", 0.4963, 0.821, 0.9378], ["O", 0.5841, 0.9683, 0.8173], ["O", 0.3795, 0.1683, 0.8443], ["O", 0.6303, 0.725, 0.853], ["O", 0.1741, 0.8582, 0.9063], ["O", 0.7961, 0.6636, 0.6331], ["O", 0.7972, 0.642, 0.6899], ["O", 0.3432, 0.1704, 0.9658], ["O", 0.3518, 0.77, 0.69], ["O", 0.2854, 0.1883, 0.6905], ["O", 0.4354, 0.2321, 0.9093], ["Ta", 0.45, 0.0325, 0.8289], ["O", 0.1646, 0.8975, 0.6342], ["O", 0.3517, 0.6817, 0.9641], ["O", 0.1249, 0.9759, 0.79], ["O", 0.0409, 0.6474, 0.85], ["O", 0.1662, 0.3474, 0.6297], ["O", 0.0554, 0.1717, 0.6714], ["O", 0.7351, 0.4514, 0.8396], ["O", 0.992, 0.9987, 0.9665], ["Ta", 0.0307, 0.3458, 0.6582], ["O", 0.5435, 0.2151, 0.7156], ["O", 0.5899, 0.7553, 0.9078], ["O", 0.3187, 0.1788, 0.6324], ["O", 0.4677, 0.4649, 0.9641], ["O", 0.5073, 0.97, 0.915], ["O", 0.4628, 0.1383, 0.7934], ["O", 0.1584, 0.4779, 0.6857], ["O", 0.9502, 0.2588, 0.9117], ["O", 0.5251, 0.4561, 0.8648], ["O", 0.4912, 0.9846, 0.6331], ["Lu", 0.419, 0.5917, 0.8777], ["O", 0.8691, 0.011, 0.8605], ["O", 0.5009, 0.5076, 0.6304], ["Ta", 0.4129, 0.3325, 0.7157], ["Ta", 0.1828, 0.713, 0.8855], ["O", 0.5912, 0.148, 0.8572], ["O", 0.5629, 0.7017, 0.6762], ["O", 0.0878, 0.9132, 0.6874], ["O", 0.1663, 0.3107, 0.9633], ["Lu", 0.8452, 0.3638, 0.935], ["Lu", 0.3548, 0.0197, 0.9351], ["O", 0.0026, 0.4783, 0.6336], ["O", 0.4777, 0.9693, 0.9666], ["O", 0.324, 0.6977, 0.9071]]}, "structure_after_r2scan": {"lattice_angstrom": [[9.228, 5.328, 0.0], [-9.228, 5.328, 0.0], [0.0, 0.0, 45.929]], "sites_fractional": [["Si", 0.9994, 0.4985, 0.598], ["Si", 0.1652, 0.8455, 0.5995], ["Si", 0.9951, 0.9986, 0.5954], ["Si", 0.1655, 0.3356, 0.5946], ["Si", 0.3333, 0.6693, 0.5962], ["Si", 0.3322, 0.1703, 0.5963], ["Si", 0.4975, 0.5009, 0.5947], ["Si", 0.6656, 0.8375, 0.5954], ["Si", 0.4984, 0.9992, 0.5978], ["Si", 0.6652, 0.3337, 0.5986], ["Si", 0.8276, 0.6661, 0.5969], ["Si", 0.8358, 0.1692, 0.5956], ["C", 0.1648, 0.6721, 0.5858], ["C", 0.3344, 0.0036, 0.5839], ["C", 0.1641, 0.1662, 0.5826], ["C", 0.3323, 0.5025, 0.5822], ["C", 0.4986, 0.8353, 0.5824], ["C", 0.4997, 0.3344, 0.5831], ["C", 0.6645, 0.6694, 0.5824], ["C", 0.8321, 0.0014, 0.5821], ["C", 0.6656, 0.167, 0.5842], ["C", 0.8326, 0.5005, 0.5845], ["C", 0.996, 0.8322, 0.5834], ["C", 0.9994, 0.3358, 0.5817], ["Si", 0.1659, 0.668, 0.543], ["Si", 0.3337, 0.0004, 0.5424], ["Si", 0.1661, 0.1662, 0.5416], ["Si", 0.3332, 0.5007, 0.5414], ["Si", 0.4998, 0.8339, 0.5417], ["Si", 0.5001, 0.3329, 0.542], ["Si", 0.6665, 0.6674, 0.5416], ["Si", 0.8331, 0.0001, 0.5414], ["Si", 0.6661, 0.1667, 0.5425], ["Si", 0.8333, 0.4997, 0.5427], ["Si", 0.9993, 0.8325, 0.5422], ["Si", 0.9996, 0.3339, 0.5414], ["C", 0.1667, 0.5, 0.5283], ["C", 0.3333, 0.8333, 0.5283], ["C", 0.1667, 1.0, 0.5283], ["C", 0.3333, 0.3333, 0.5283], ["C", 0.5, 0.6667, 0.5283], ["C", 0.5, 0.1667, 0.5283], ["C", 0.6667, 0.5, 0.5283], ["C", 0.8333, 0.8333, 0.5283], ["C", 0.6667, 1.0, 0.5283], ["C", 0.8333, 0.3333, 0.5283], ["C", 0.0, 0.6667, 0.5283], ["C", 0.0, 0.1667, 0.5283], ["Si", 0.1667, 0.5, 0.487], ["Si", 0.3333, 0.8333, 0.487], ["Si", 0.1667, 1.0, 0.487], ["Si", 0.3333, 0.3333, 0.487], ["Si", 0.5, 0.6667, 0.487], ["Si", 0.5, 0.1667, 0.487], ["Si", 0.6667, 0.5, 0.487], ["Si", 0.8333, 0.8333, 0.487], ["Si", 0.6667, 1.0, 0.487], ["Si", 0.8333, 0.3333, 0.487], ["Si", 0.0, 0.6667, 0.487], ["Si", 0.0, 0.1667, 0.487], ["C", 0.1667, 0.6667, 0.4733], ["C", 0.3333, 0.0, 0.4733], ["C", 0.1667, 0.1667, 0.4733], ["C", 0.3333, 0.5, 0.4733], ["C", 0.5, 0.8333, 0.4733], ["C", 0.5, 0.3333, 0.4733], ["C", 0.6667, 0.6667, 0.4733], ["C", 0.8333, 0.0, 0.4733], ["C", 0.6667, 0.1667, 0.4733], ["C", 0.8333, 0.5, 0.4733], ["C", 0.0, 0.8333, 0.4733], ["C", 0.0, 0.3333, 0.4733], ["Si", 0.1667, 0.6667, 0.4322], ["Si", 0.3333, 0.0, 0.4322], ["Si", 0.1667, 0.1667, 0.4322], ["Si", 0.3333, 0.5, 0.4322], ["Si", 0.5, 0.8333, 0.4322], ["Si", 0.5, 0.3333, 0.4322], ["Si", 0.6667, 0.6667, 0.4322], ["Si", 0.8333, 0.0, 0.4322], ["Si", 0.6667, 0.1667, 0.4322], ["Si", 0.8333, 0.5, 0.4322], ["Si", 0.0, 0.8333, 0.4322], ["Si", 0.0, 0.3333, 0.4322], ["C", 1.0, 0.5, 0.4186], ["C", 0.1667, 0.8333, 0.4186], ["C", 0.0, 0.0, 0.4186], ["C", 0.1667, 0.3333, 0.4186], ["C", 0.3333, 0.6667, 0.4186], ["C", 0.3333, 0.1667, 0.4186], ["C", 0.5, 0.5, 0.4186], ["C", 0.6667, 0.8333, 0.4186], ["C", 0.5, 1.0, 0.4186], ["C", 0.6667, 0.3333, 0.4186], ["C", 0.8333, 0.6667, 0.4186], ["C", 0.8333, 0.1667, 0.4186], ["Si", 1.0, 0.5, 0.3774], ["Si", 0.1667, 0.8333, 0.3774], ["Si", 0.0, 0.0, 0.3774], ["Si", 0.1667, 0.3333, 0.3774], ["Si", 0.3333, 0.6667, 0.3774], ["Si", 0.3333, 0.1667, 0.3774], ["Si", 0.5, 0.5, 0.3774], ["Si", 0.6667, 0.8333, 0.3774], ["Si", 0.5, 1.0, 0.3774], ["Si", 0.6667, 0.3333, 0.3774], ["Si", 0.8333, 0.6667, 0.3774], ["Si", 0.8333, 0.1667, 0.3774], ["C", 0.1667, 0.6667, 0.3637], ["C", 0.3333, 0.0, 0.3637], ["C", 0.1667, 0.1667, 0.3637], ["C", 0.3333, 0.5, 0.3637], ["C", 0.5, 0.8333, 0.3637], ["C", 0.5, 0.3333, 0.3637], ["C", 0.6667, 0.6667, 0.3637], ["C", 0.8333, 0.0, 0.3637], ["C", 0.6667, 0.1667, 0.3637], ["C", 0.8333, 0.5, 0.3637], ["C", 0.0, 0.8333, 0.3637], ["C", 0.0, 0.3333, 0.3637], ["H", 0.1667, 0.6667, 0.3404], ["H", 0.3333, 0.0, 0.3404], ["H", 0.1667, 0.1667, 0.3404], ["H", 0.3333, 0.5, 0.3404], ["H", 0.5, 0.8333, 0.3404], ["H", 0.5, 0.3333, 0.3404], ["H", 0.6667, 0.6667, 0.3404], ["H", 0.8333, 0.0, 0.3404], ["H", 0.6667, 0.1667, 0.3404], ["H", 0.8333, 0.5, 0.3404], ["H", 0.0, 0.8333, 0.3404], ["H", 0.0, 0.3333, 0.3404], ["Si", 0.002, 0.5008, 0.9991], ["Si", 0.1673, 0.8359, 0.9995], ["Si", 0.9991, 0.9963, 0.0019], ["Si", 0.1669, 0.3298, 0.0003], ["Si", 0.3355, 0.6674, 0.9998], ["Si", 0.3373, 0.1652, 0.0018], ["Si", 0.4978, 0.4941, 0.9997], ["Si", 0.6657, 0.833, 1.0], ["Si", 0.4993, 0.9934, 0.0017], ["Si", 0.6691, 0.3303, 0.9985], ["Si", 0.8342, 0.6635, 0.9987], ["Si", 0.8362, 0.1656, 0.0006], ["C", 0.1687, 0.6684, 0.0125], ["C", 0.3346, 0.9986, 0.0143], ["C", 0.1684, 0.1648, 0.014], ["C", 0.3324, 0.4981, 0.0128], ["C", 0.5005, 0.8296, 0.015], ["C", 0.5034, 0.3324, 0.0138], ["C", 0.6656, 0.6641, 0.0119], ["C", 0.8329, 0.9982, 0.014], ["C", 0.6677, 0.1633, 0.0131], ["C", 0.8339, 0.4981, 0.0132], ["C", 0.9995, 0.8304, 0.014], ["C", 0.0025, 0.333, 0.0134], ["Si", 0.1669, 0.6672, 0.0542], ["Si", 0.3332, 0.9995, 0.0552], ["Si", 0.167, 0.1665, 0.0551], ["Si", 0.3329, 0.4997, 0.0546], ["Si", 0.5, 0.8325, 0.0553], ["Si", 0.5013, 0.3335, 0.0548], ["Si", 0.6663, 0.6659, 0.0541], ["Si", 0.8326, 0.9995, 0.055], ["Si", 0.6671, 0.1663, 0.0546], ["Si", 0.8333, 0.4997, 0.0542], ["Si", 0.9998, 0.8322, 0.0548], ["Si", 0.0006, 0.3334, 0.0547], ["C", 0.1667, 0.5, 0.0684], ["C", 0.3333, 0.8333, 0.0684], ["C", 0.1667, 1.0, 0.0684], ["C", 0.3333, 0.3333, 0.0684], ["C", 0.5, 0.6667, 0.0684], ["C", 0.5, 0.1667, 0.0684], ["C", 0.6667, 0.5, 0.0684], ["C", 0.8333, 0.8333, 0.0684], ["C", 0.6667, 1.0, 0.0684], ["C", 0.8333, 0.3333, 0.0684], ["C", 0.0, 0.6667, 0.0684], ["C", 0.0, 0.1667, 0.0684], ["Si", 0.1667, 0.5, 0.1096], ["Si", 0.3333, 0.8333, 0.1096], ["Si", 0.1667, 1.0, 0.1096], ["Si", 0.3333, 0.3333, 0.1096], ["Si", 0.5, 0.6667, 0.1096], ["Si", 0.5, 0.1667, 0.1096], ["Si", 0.6667, 0.5, 0.1096], ["Si", 0.8333, 0.8333, 0.1096], ["Si", 0.6667, 1.0, 0.1096], ["Si", 0.8333, 0.3333, 0.1096], ["Si", 0.0, 0.6667, 0.1096], ["Si", 0.0, 0.1667, 0.1096], ["C", 0.1667, 0.6667, 0.1234], ["C", 0.3333, 0.0, 0.1234], ["C", 0.1667, 0.1667, 0.1234], ["C", 0.3333, 0.5, 0.1234], ["C", 0.5, 0.8333, 0.1234], ["C", 0.5, 0.3333, 0.1234], ["C", 0.6667, 0.6667, 0.1234], ["C", 0.8333, 0.0, 0.1234], ["C", 0.6667, 0.1667, 0.1234], ["C", 0.8333, 0.5, 0.1234], ["C", 0.0, 0.8333, 0.1234], ["C", 0.0, 0.3333, 0.1234], ["Si", 0.1667, 0.6667, 0.1645], ["Si", 0.3333, 0.0, 0.1645], ["Si", 0.1667, 0.1667, 0.1645], ["Si", 0.3333, 0.5, 0.1645], ["Si", 0.5, 0.8333, 0.1645], ["Si", 0.5, 0.3333, 0.1645], ["Si", 0.6667, 0.6667, 0.1645], ["Si", 0.8333, 0.0, 0.1645], ["Si", 0.6667, 0.1667, 0.1645], ["Si", 0.8333, 0.5, 0.1645], ["Si", 0.0, 0.8333, 0.1645], ["Si", 0.0, 0.3333, 0.1645], ["C", 1.0, 0.5, 0.1781], ["C", 0.1667, 0.8333, 0.1781], ["C", 0.0, 0.0, 0.1781], ["C", 0.1667, 0.3333, 0.1781], ["C", 0.3333, 0.6667, 0.1781], ["C", 0.3333, 0.1667, 0.1781], ["C", 0.5, 0.5, 0.1781], ["C", 0.6667, 0.8333, 0.1781], ["C", 0.5, 1.0, 0.1781], ["C", 0.6667, 0.3333, 0.1781], ["C", 0.8333, 0.6667, 0.1781], ["C", 0.8333, 0.1667, 0.1781], ["Si", 1.0, 0.5, 0.2193], ["Si", 0.1667, 0.8333, 0.2193], ["Si", 0.0, 0.0, 0.2193], ["Si", 0.1667, 0.3333, 0.2193], ["Si", 0.3333, 0.6667, 0.2193], ["Si", 0.3333, 0.1667, 0.2193], ["Si", 0.5, 0.5, 0.2193], ["Si", 0.6667, 0.8333, 0.2193], ["Si", 0.5, 1.0, 0.2193], ["Si", 0.6667, 0.3333, 0.2193], ["Si", 0.8333, 0.6667, 0.2193], ["Si", 0.8333, 0.1667, 0.2193], ["C", 0.1667, 0.6667, 0.233], ["C", 0.3333, 0.0, 0.233], ["C", 0.1667, 0.1667, 0.233], ["C", 0.3333, 0.5, 0.233], ["C", 0.5, 0.8333, 0.233], ["C", 0.5, 0.3333, 0.233], ["C", 0.6667, 0.6667, 0.233], ["C", 0.8333, 0.0, 0.233], ["C", 0.6667, 0.1667, 0.233], ["C", 0.8333, 0.5, 0.233], ["C", 0.0, 0.8333, 0.233], ["C", 0.0, 0.3333, 0.233], ["H", 0.1667, 0.6667, 0.2563], ["H", 0.3333, 0.0, 0.2563], ["H", 0.1667, 0.1667, 0.2563], ["H", 0.3333, 0.5, 0.2563], ["H", 0.5, 0.8333, 0.2563], ["H", 0.5, 0.3333, 0.2563], ["H", 0.6667, 0.6667, 0.2563], ["H", 0.8333, 0.0, 0.2563], ["H", 0.6667, 0.1667, 0.2563], ["H", 0.8333, 0.5, 0.2563], ["H", 0.0, 0.8333, 0.2563], ["H", 0.0, 0.3333, 0.2563], ["O", 0.3334, 0.442, 0.7243], ["Ta", 0.5381, 0.2719, 0.8744], ["Ta", 0.7778, 0.8356, 0.8854], ["O", 0.6737, 0.3204, 0.9634], ["O", 0.1614, 0.2172, 0.8339], ["O", 0.6679, 0.8548, 0.6315], ["O", 0.6644, 0.7743, 0.7773], ["O", 0.4082, 0.6508, 0.8064], ["Ta", 0.4573, 0.5294, 0.7673], ["O", 0.587, 0.9992, 0.7572], ["O", 0.8403, 0.9039, 0.7053], ["O", 0.0036, 0.4975, 0.9641], ["O", 0.6605, 0.3311, 0.6341], ["O", 0.2472, 0.5689, 0.8571], ["Ta", 0.5375, 0.8435, 0.7825], ["Ta", 0.3338, 0.3141, 0.9387], ["O", 0.1021, 0.5905, 0.7957], ["Ta", 0.6429, 0.569, 0.6599], ["O", 0.4149, 0.6815, 0.7512], ["O", 0.2974, 0.3718, 0.7809], ["O", 0.8521, 0.1724, 0.6311], ["Ta", 0.6883, 0.5817, 0.8313], ["O", 0.3072, 0.9194, 0.7382], ["O", 0.5647, 0.4754, 0.7441], ["Ta", 0.2492, 0.6672, 0.8214], ["O", 0.8709, 0.9599, 0.9182], ["O", 0.6544, 0.8447, 0.9641], ["O", 0.0138, 0.5361, 0.9003], ["O", 0.6242, 0.9848, 0.6799], ["O", 0.1703, 0.8587, 0.9638], ["Lu", 0.2891, 0.1801, 0.7996], ["O", 0.341, 0.8473, 0.7966], ["Ta", 0.2701, 0.594, 0.7162], ["O", 0.9378, 0.3134, 0.8453], ["O", 0.3197, 0.843, 0.8512], ["O", 0.9509, 0.7725, 0.7483], ["O", 0.1342, 0.6175, 0.7345], ["Lu", 0.1402, 0.7719, 0.7666], ["O", 0.9874, 0.9945, 0.6316], ["O", 0.7384, 0.3642, 0.8923], ["O", 0.8568, 0.1741, 0.9643], ["O", 0.8434, 0.6711, 0.9634], ["Ta", 0.4966, 0.8145, 0.6586], ["Lu", 0.987, 0.8289, 0.9365], ["O", 0.1589, 0.1459, 0.9221], ["Ta", 0.4647, 0.0845, 0.7483], ["O", 0.5486, 0.4002, 0.6836], ["Ta", 0.9886, 0.1457, 0.9368], ["Ta", 0.9239, 0.7941, 0.7081], ["O", 0.8661, 0.7323, 0.8924], ["O", 0.5608, 0.5006, 0.8018], ["O", 0.8566, 0.2517, 0.6811], ["O", 0.9144, 0.0791, 0.7984], ["Ta", 0.16, 0.0548, 0.6572], ["O", 0.3541, 0.6831, 0.6318], ["Ta", 0.9021, 0.4478, 0.8637], ["Lu", 0.9084, 0.8838, 0.7836], ["O", 0.3528, 0.4287, 0.9083], ["Ta", 0.9719, 0.1568, 0.8344], ["O", 0.8558, 0.7287, 0.8161], ["Lu", 0.8312, 0.0158, 0.6654], ["Lu", 0.641, 0.1924, 0.6693], ["O", 0.3613, 0.1948, 0.751], ["Ta", 0.5008, 0.8163, 0.938], ["O", 0.5973, 0.9603, 0.8172], ["O", 0.3881, 0.1544, 0.8445], ["O", 0.6442, 0.7131, 0.8533], ["O", 0.1803, 0.8508, 0.9064], ["O", 0.8011, 0.6591, 0.6324], ["O", 0.805, 0.6253, 0.6889], ["O", 0.3457, 0.1672, 0.9656], ["O", 0.3661, 0.7521, 0.6915], ["O", 0.2847, 0.1752, 0.6908], ["O", 0.4386, 0.222, 0.91], ["Ta", 0.4613, 0.0226, 0.8293], ["O", 0.166, 0.892, 0.6337], ["O", 0.3539, 0.6799, 0.9639], ["O", 0.134, 0.9641, 0.7895], ["O", 0.0525, 0.6341, 0.8507], ["O", 0.1649, 0.3439, 0.6297], ["O", 0.0579, 0.1664, 0.6712], ["O", 0.7593, 0.4488, 0.839], ["O", 0.9924, 0.9955, 0.9663], ["Ta", 0.0293, 0.3408, 0.6581], ["O", 0.5447, 0.1948, 0.7143], ["O", 0.5972, 0.7538, 0.9074], ["O", 0.3181, 0.1741, 0.6324], ["O", 0.4692, 0.4641, 0.9641], ["O", 0.5072, 0.9619, 0.9146], ["O", 0.4734, 0.1255, 0.7934], ["O", 0.1562, 0.4691, 0.6862], ["O", 0.951, 0.2531, 0.9112], ["O", 0.5392, 0.4438, 0.8641], ["O", 0.499, 0.9855, 0.6341], ["Lu", 0.4327, 0.586, 0.8777], ["O", 0.8823, 0.9961, 0.8593], ["O", 0.5023, 0.5012, 0.6302], ["Ta", 0.4173, 0.317, 0.7155], ["Ta", 0.1899, 0.7043, 0.8865], ["O", 0.602, 0.1402, 0.8575], ["O", 0.576, 0.6902, 0.6744], ["O", 0.0916, 0.9009, 0.6868], ["O", 0.1681, 0.3097, 0.963], ["Lu", 0.8477, 0.3591, 0.936], ["Lu", 0.3568, 0.0128, 0.9357], ["O", 0.0017, 0.4739, 0.6336], ["O", 0.4824, 0.9673, 0.9663], ["O", 0.3315, 0.6873, 0.9073]]}, "definitions": "The barrier for holes is the channel's valence edge less the insulator's, and that for electrons is the insulator's conduction edge less the channel's. By our own rule, the glass's valence edge passes over one filled level for every 20 anions, which in oxides usually puts it 0.2 to 0.7 eV under the highest, and with nitrogen can put it further. Its conduction edge passes over up to as many empty levels that are spread over fewer than ten atoms.", "run_times": ["r²SCAN and HSE06 on the channel's crystal (8 atoms): 8 s on 16 vCPUs (Intel Xeon).", "melt, quench and vibrations of the glass with PET-MAD, 6 runs (96 atoms): 981 to 3,598 s each on 4 vCPUs (AMD EPYC, Intel Xeon).", "r²SCAN relaxation of the glass in the DFT code, 6 runs (96 atoms): 207 to 634 s each on 16 vCPUs (AMD EPYC, Intel Xeon).", "levels of the glass in the DFT code, once with HSE06 and twice with dielectric-dependent PBE0, 6 runs (96 atoms): 291 to 834 s each on 16 vCPUs (AMD EPYC, Intel Xeon).", "melt and quench of the insulator on the channel with PET-MAD, 10 runs (276 atoms): 590 to 1,591 s each on 16 vCPUs (AMD EPYC, Intel Xeon).", "r²SCAN relaxation of the stack in the DFT code, 10 runs (372 atoms): 273 to 892 s each on 16 vCPUs (Intel Xeon)."]}